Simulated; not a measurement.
{"formula": "ScMgRh4In2", "space_group": "P4/mmm", "property": "optical response and colour of a metal", "method": {"name": "r²SCAN", "program": "dft", "known_error": "In our tests on 21 metals, its reflectance near 633 nm missed the measured one by 4 percentage points in the median, but by 19 to 28 in copper, TiN and AuAl₂, and in an earlier test by 38 in VN."}, "notes": ["The spectrum is that of independent particles, without local fields or spin–orbit coupling. The free electrons' damping isn't calculated, but taken as 0.1 eV. The transitions between bands are smeared by 0.1 eV, and their lifetimes, which would smooth peaks and dips, are left out.", "A reflectance is a flat surface's at normal incidence, and the colour is that of its mirror reflection in daylight. They and ε are means over polarisations. The film is free-standing and has that mean ε, and the sunlight is AM1.5G. The sphere is far smaller than the wavelength, and a value for a range is a mean over photon energy.", "The lowest plasmon is taken as the first energy at which ε₁ rises through zero with an ε₂ under 2, or under 5 if that zero is sharp. The strongest peak of energy loss can lie far higher. Over 8 eV ε₁ often grazes zero, so the plasmon can be many eV wide, and another zero could have counted. Its energy hasn't been tested against measurement."], "values": {"unscreened_plasma_energy_of_free_electrons_eV": 3.81, "polarisation_of_plasmon_and_onset": "none, as they are those of the mean ε", "lowest_plasmon_eV": 13.5, "interband_onset_eV": null, "reflectance_percent": {"450 nm": 49, "550 nm": 49, "633 nm": 56, "650 nm": 56}, "permittivity_at_633_nm": {"ε1": -1.3, "ε2": 21}, "interband_ε2": {"0.5 eV": 30, "0.75 eV": 33, "1 eV": 31, "1.25 eV": 27, "1.5 eV": 26, "2 eV": 20, "3 eV": 12, "5 eV": 8.3}, "plasmonic_quality_−ε1/ε2_at_633_nm": 0.06, "colour_CIELAB": {"L*": 77, "a*": 5, "b*": 2, "C*": 6}, "sunlight_absorbed_by_an_opaque_piece_percent": 45, "daylight_through_a_10_nm_film_percent": 27, "width_of_hyperbolic_range_eV": 0.0, "absorption_of_a_small_sphere_in_water_um2_per_um3": {"400 to 700 nm": 16, "700 to 1350 nm": 5.0}, "mean_interband_ε2_from_800_to_2500_nm": 29}, "structure": {"cell": {"a": 4.48, "c": 6.358}, "sites": [["Sc", "1a", 0, 0, 0], ["Mg", "1d", 0.5, 0.5, 0.5], ["Rh", "4i", 0, 0.5, 0.2524], ["In", "1b", 0, 0, 0.5], ["In", "1c", 0.5, 0.5, 0]], "relaxed_in": "r²SCAN", "starting_structure": "a calculated one from the Open Quantum Materials Database"}, "ground_state": {"method": "r²SCAN", "program": "dft", "energy_above_hull_meV_per_atom": 0, "magnetic_order": "none"}, "notes_on_the_results": {"notes": ["The mean ε₁ first rises through zero at 0.66 eV, but with an ε₂ of 36 that is too damped to count as a plasmon. The lowest zero that is sharp, or has little loss, is the plasmon at 13.50 eV. By axis, the lowest plasmons are: none under 8 eV (a zero at 0.64 eV is too damped) across c and 7.98 eV (a zero at 0.69 eV is too damped) along c.", "The mean ε₂ of the transitions between bands is already over 1 at 0.3 eV, the lowest energy that is looked at, so no onset is given. A clear window, in which it stays under 1 just above the plasmon, is looked for only where the plasmon lies under 5 eV.", "The absorption of a small sphere of it in water has no strong, clear peak between 0.5 and 5 eV, but rises to 63 μm² per μm³ by 5 eV. The sphere's plasmon needs ε₁ near −3.5 and a small ε₂.", "From 2.95 eV to 3.73 eV, ε₁ is negative for one polarisation and positive for another, and that is the widest of several such stretches. But to count as hyperbolic it has to be larger in size than ε₂ in both, and no such range is 0.05 eV wide. Within that stretch it comes nearest at 3.47 eV, where ε is 1.0 + 11i across c and −0.97 + 11i along c."]}, "run_times": {"this_property": ["r²SCAN single point with independent-particle optics (8 atoms, 490 k-points, 245-point k-mesh for the optics, 123 bands, k·p interpolation between the k-points): 61 s on 4 vCPUs (AMD EPYC)."]}}